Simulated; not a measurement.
{"formula": "RaGd2PtO5", "space_group": "P4/mbm", "property": "refractive index and optical absorption", "method": {"name": "r²SCAN by independent particles, moved to HSE06's gap, without excitons, local fields, phonons or spin–orbit coupling", "program": "dft", "known_error": "We have no test on magnets, and in our tests on 54 other crystals with direct gaps over 1.2 eV, it missed the refractive index measured below the gap by 3% on average."}, "notes": ["In a magnet one shift for all transitions is crude, and those within an ion's own shell, which colour many such crystals, are missing. If p, d or f levels of Pt form a band edge, spin–orbit coupling mixes them, which can brighten a weak or forbidden transition, though not one that parity forbids, and can shrink the spread between polarisations. r²SCAN misplaces the f levels of Gd, so the transitions from or to them are unreliable.", "Spin–orbit coupling, which is left out, narrows the band gap by an estimated 0.13 eV, and may move the onsets by as much.", "The onsets share the error of HSE06's gap. We have no test on such crystals, and in our tests on nine compounds of Pd, Pt or Ir without moments, none an oxide, fluoride or chloride, HSE06 missed the measured gap by 0.3 eV on average, either way.", "Coordinates of k are in the reciprocal axes of the conventional cell.", "The remaining notes are on the crystal's structure and ground state.", "Nearly all the compounds of Ra from which the hull is built are copies of like elements' compounds, so a missing competing phase is likelier than usual.", "The gap in r²SCAN is typically 20 to 30% too narrow, by our tests.", "With spin–orbit coupling a gap in r²SCAN is usually too narrow, so it needn't be nearer the real one than the gap without.", "r²SCAN can choose the wrong magnetic order, or give one to a crystal that really has none."], "structure": {"cell": {"a": 6.67, "c": 5.941}, "sites": [["Ra", "2a", 0, 0, 0], ["Gd", "4h", 0.1746, 0.6746, 0.5], ["Pt", "2d", 0, 0.5, 0], ["O", "2b", 0, 0, 0.5], ["O", "8k", 0.3621, 0.8621, 0.26]], "relaxed_in": "r²SCAN", "starting_structure": "a guess, made by putting other elements into another crystal's structure, with its cell estimated from like compounds, by learned potentials and a fit to DFT's volumes"}, "values": {"refractive_index_at_long_wavelengths": 2.22, "electronic_permittivity": 4.94, "refractive_index_at_589_nm": 2.28, "refractive_index_at_589_nm_by_polarisation": {"across c": 2.26, "along c": 2.32}, "birefringence_at_long_wavelengths": 0.047, "birefringence_at_589_nm": 0.058, "abbe_number": 28, "onset_of_direct_absorption_at_1_per_μm_eV": 4.14, "onset_above_band_gap_eV": 0.09, "onset_of_direct_absorption_at_10_per_μm_eV": 4.5, "direct_absorption_at_589_nm_per_μm": 0, "efficiency_of_an_ideal_solar_cell_0.5_μm_thick_by_direct_absorption_percent": 0.0}, "ground_state": {"method": "r²SCAN", "program": "dft", "energy_above_hull_meV_per_atom": 0, "magnetic_order": "antiferromagnetic"}, "notes_on_the_results": {"notes": ["Every transition is moved up by 1.14 eV, which makes the least direct gap 4.12 eV, as in HSE06. The band gap in HSE06 is 4.05 eV, and without phonons nothing is absorbed between the two.", "The transition across r²SCAN's least direct gap, at a point near k = (0.26, 0.22, 0.5), is weak: its Kane energy 2|p|²/m is 0.17 eV, as a mean over polarisations (0.00 across c and 0.51 along c). The first transition at that point whose mean Kane energy is 1 eV or more lies 2.74 eV higher.", "Some polarisation reaches 1 per μm at 4.12 eV, and at 4.31 eV all of them do, a spread of 0.18 eV. By axis, it is first reached at 4.31 eV across c and 4.12 eV along c.", "Up to 11 eV, the mean ε₂, smoothed by 0.1 eV, has peaks of 2.5 at 5.1 eV, 6.2 at 6.7 eV, 5.7 at 9.2 eV and 5.4 at 10.2 eV."]}, "run_times": {"this_property": ["HSE06 single point with band energies (18 atoms, 3×3×3 k-mesh, bands at 7 k-points, spin-polarised): 45 s on 32 vCPUs (Intel Xeon).", "r²SCAN single point with independent-particle optics, 2 runs (18 atoms, 144 k-points, spin-polarised): 77 s (1 k-point for the optics, 98 empty bands) and 27 min (124 empty bands, k·p interpolation between the k-points) on 16 vCPUs (Intel Xeon).", "Together these used 8.0 vCPU-hours."]}}